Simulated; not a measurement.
{"formula": "La5Ag3", "space_group": "P6_3/mcm", "property": "Bader charges", "method": {"name": "r²SCAN, with Bader's analysis of the density", "program": "our DFT code", "known_error": "In our tests on over 100 crystals, our DFT code's and VASP's mean charges of an element differed by 0.01 e in the median, and by about 0.3 e at most, in perchlorates, where our DFT code's match a calculation with all the electrons."}, "notes": ["Sites are numbered by element in the order of the structure's list, and are given only where an element's atoms differ by 0.05 e or more.", "A Bader charge is not an oxidation state: in a salt it's usually smaller, and in an alloy it also counts how the atoms share the space.", "Our own script averages the atoms' charges, and gives any maximum of the density on a bond between two like atoms of a non-metal or metalloid to those atoms.", "Electrons between the atoms, as in an electride, count as an atom's unless the density has a maximum there."], "caution": "The crystal's structure or ground state is in some doubt; see the notes after the results.", "structure": {"cell": {"a": 9.048, "c": 6.976}, "sites": [["La", "4d", "1/3", "2/3", 0], ["La", "6g", 0.2381, 0, 0.25], ["Ag", "6g", 0.5983, 0, 0.25]], "relaxed_in": "r²SCAN", "starting_structure": "a calculated one from the Alexandria database"}, "values": {"mean_charges_e": {"La": 0.93, "Ag": -1.55}, "charges_of_unlike_sites_e": {"La1": 1.04, "La2": 0.86}, "mean_basin_volumes_Å3": {"La": 29.4, "Ag": 33.4}}, "ground_state": {"method": "r²SCAN", "program": "our DFT code", "energy_above_hull_meV_per_atom": 45, "magnetic_order": "none"}, "notes_on_the_results": {"notes": ["The remaining notes are on the crystal's structure and ground state.", "Another structure of this formula, one from Alexandria in space group P4/mmm, lies 39 meV per atom below the crystal."]}, "run_times": {"this_property": ["Our DFT code, r²SCAN single point with Bader charges (16 atoms, 252 k-points): 9 s on 16 vCPUs (AMD EPYC)."]}}